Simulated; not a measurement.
{"material": "amorphous HfMgO₃ on monolayer WSe₂", "family": "amorphous insulators on monolayer channels", "design": {"channel": "WSe2", "host": "Hf", "guest": "Mg", "share": 0.5, "nitrogen": 0}, "what": "one periodic stack of amorphous HfMgO₃ and monolayer WSe₂, with two interfaces", "formula": "Hf26Mg26W12H8O82Se24", "method": "A stack is periodic, with one perfect trigonal prismatic sheet of 12 formula units between the two faces of a film of the insulator. The film was melted and quenched alone by the learned potential PET-MAD, with every mass set to 25 u, and four hydrogens on each face, which extra anions balance (two H₂O in an oxide). Restraints kept it within 21 Å, the anions apart, and each hydrogen on an anion near its face. That potential, with D3's dispersion, laid the sheet on the film and set the stack's height. Then r²SCAN+rVV10 relaxed its atoms for up to about eight steps at Γ, and r²SCAN at one other k-point lined up the sheet and the film's middle by the potentials at their atoms. The insulator's edges are medians over 6 cells of the glass alone, which PET-MAD quenched and r²SCAN relaxed. They are from PBE0 with 1/ε∞ of exact exchange, in one snapshot of PET-MAD's zero-point and 300 K vibrations. The sheet is cut from the 2H crystal, as r²SCAN+rVV10 relaxes that. Its edges are the free sheet's in HSE06, each moved as spin–orbit coupling moves r²SCAN's. The code is our DFT code, but for the crystal, the spin–orbit shifts and the glass's ε∞, which are VASP's.", "check_against_measurements": {"summary": "This method failed its check, against 20 barriers for holes by photoemission on MoS₂ and WS₂ of one or more layers. A change of insulator was 1.31 eV off (root mean square), where 0.5 was allowed and predicting no change gives 1.28. The values were 1.0 eV off, and the worst, one each of TiO₂ and ZnO, 2.5 eV. Three changes of channel on silica were 0.95 eV off, against 0.57. Six conduction edges by internal photoemission were from 0.4 eV too low to 1.4 eV too high. These figures are from before hydrogen was tethered to the anions in the melt. The channel's gap, which the barrier for electrons subtracts, is unchecked, as are the density, the permittivity and the bonds.", "properties": {}}, "caveats": ["The barriers rest on the dipoles of the film's faces, which the potential and the assumed amount of hydrogen set, and the standard errors leave that out. The potential feels no long-range field, and nothing keeps a film unpolarised. So a stack's barriers are for the film's middle, between faces whose own can differ by 2 eV. An insulator that is grown on a sheet may meet it quite differently, and its screening of the sheet's gap isn't included.", "A stack has a gap if r²SCAN gives it over 0.3 eV at its one k-point. The others are averaged in, and the mean is unsound if they are the majority.", "By our own rule, a cell is partly crystallised if its cations' strongest Bragg peak is over half a perfect crystal's. Glassy ones have 0.15 to 0.4 of it, and some lie between.", "The hybrid's gaps of these glasses can miss those of real films by about 2 eV either way. Silica's is 9.9 eV against a measured 8.9 (Afanas'ev and Stesmans, 2000).", "The quick quench leaves defects in some films, such as molecules of water, or silicon with under four anions."], "this_stack": {"electron_barrier_ev": 2.152, "hole_barrier_ev": 2.25, "r2scan_gap_at_one_k_point_ev": 2.294}, "mean_of_all_stacks": {"electron_barrier_ev": 2.157, "hole_barrier_ev": 2.246, "percent_with_a_gap": 100.0}, "partly_crystallised": false, "strongest_bragg_peak_of_the_cations": 0.211, "closest_pair_across_without_hydrogen": {"atoms": "Se–O", "angstrom": 3.11}, "hydrogens_on_no_anion": 0, "oxygens_with_two_or_more_hydrogens": 0, "quench_ps": 15.3, "structure_from_learned_potential": {"lattice_angstrom": [[11.424, 0.0, 0.0], [-5.712, 9.894, 0.0], [0.0, 0.0, 24.181]], "sites_fractional": [["W", 0.1664, 0.6478, 0.0589], ["Se", 0.8308, 0.3138, 0.989], ["Se", 0.8318, 0.3145, 0.1274], ["W", 0.3325, 0.9812, 0.0593], ["Se", 0.999, 0.6475, 0.9902], ["Se", 0.9981, 0.6461, 0.1267], ["W", 0.166, 0.1484, 0.0584], ["Se", 0.8319, 0.8118, 0.9911], ["Se", 0.8313, 0.8149, 0.1271], ["W", 0.3324, 0.4815, 0.0591], ["Se", 0.9989, 0.1479, 0.9897], ["Se", 0.997, 0.1484, 0.1255], ["W", 0.4984, 0.814, 0.0598], ["Se", 0.1666, 0.4819, 0.9898], ["Se", 0.1646, 0.4805, 0.1275], ["W", 0.4977, 0.3138, 0.0585], ["Se", 0.1662, 0.9808, 0.9903], ["Se", 0.1649, 0.9817, 0.1276], ["W", 0.6636, 0.6466, 0.0591], ["Se", 0.3318, 0.315, 0.9897], ["Se", 0.3315, 0.3142, 0.1276], ["W", 0.8301, 0.9806, 0.0584], ["Se", 0.4986, 0.6481, 0.9902], ["Se", 0.4986, 0.6472, 0.1286], ["W", 0.6648, 0.1484, 0.0588], ["Se", 0.3332, 0.8147, 0.9908], ["Se", 0.3316, 0.8144, 0.1283], ["W", 0.8311, 0.4797, 0.0582], ["Se", 0.4977, 0.1473, 0.9899], ["Se", 0.4987, 0.1484, 0.1278], ["W", 0.9993, 0.8143, 0.0591], ["Se", 0.6643, 0.4807, 0.9897], ["Se", 0.6653, 0.48, 0.1264], ["W", 0.998, 0.3158, 0.058], ["Se", 0.6625, 0.9806, 0.9905], ["Se", 0.6657, 0.9822, 0.1278], ["O", 0.9724, 0.7173, 0.3693], ["O", 0.1738, 0.7904, 0.8768], ["O", 0.8054, 0.9447, 0.881], ["O", 0.3531, 0.425, 0.5736], ["O", 0.6778, 0.1819, 0.7453], ["O", 0.8578, 0.0546, 0.4452], ["O", 0.6607, 0.4605, 0.4176], ["Mg", 0.4387, 0.9706, 0.4451], ["Hf", 0.5617, 0.8177, 0.6227], ["O", 0.4537, 0.5338, 0.3602], ["Hf", 0.6978, 0.8791, 0.4876], ["O", 0.8574, 0.1731, 0.8228], ["Mg", 0.0649, 0.8649, 0.8509], ["Mg", 0.6272, 0.6186, 0.4152], ["Hf", 0.8708, 0.5322, 0.4061], ["Mg", 0.1437, 0.6257, 0.8424], ["O", 0.9381, 0.2792, 0.3827], ["O", 0.8773, 0.9368, 0.5387], ["O", 0.7282, 0.5896, 0.5919], ["O", 0.1339, 0.9217, 0.7677], ["Hf", 0.5864, 0.2943, 0.4671], ["O", 0.2556, 0.6961, 0.7745], ["Hf", 0.8755, 0.0247, 0.616], ["O", 0.147, 0.6827, 0.6712], ["O", 0.5477, 0.9344, 0.807], ["O", 0.4336, 0.8941, 0.6041], ["Mg", 0.0482, 0.9592, 0.27], ["O", 0.7931, 0.3375, 0.4453], ["Mg", 0.2139, 0.8212, 0.7342], ["O", 0.2357, 0.6014, 0.323], ["O", 0.7204, 0.7005, 0.4905], ["O", 0.5478, 0.4822, 0.7047], ["Hf", 0.452, 0.7471, 0.77], ["Hf", 0.4173, 0.1355, 0.676], ["O", 0.853, 0.1362, 0.6788], ["Mg", 0.9593, 0.3652, 0.8098], ["O", 0.3698, 0.7861, 0.4269], ["O", 0.0107, 0.9964, 0.6626], ["O", 0.5587, 0.1461, 0.4034], ["Mg", 0.7239, 0.8583, 0.3411], ["Mg", 0.3399, 0.2761, 0.5222], ["O", 0.6325, 0.5064, 0.2587], ["O", 0.4297, 0.208, 0.7521], ["O", 0.9901, 0.3718, 0.7295], ["O", 0.5376, 0.7673, 0.3039], ["O", 0.8086, 0.4673, 0.331], ["Mg", 0.1564, 0.3768, 0.5676], ["Hf", 0.9098, 0.3993, 0.5241], ["Mg", 0.6792, 0.3915, 0.5909], ["O", 0.9341, 0.9453, 0.3347], ["Hf", 0.2192, 0.8063, 0.603], ["O", 0.2581, 0.9831, 0.6339], ["Mg", 0.7388, 0.7943, 0.8319], ["O", 0.515, 0.6226, 0.6283], ["O", 0.6968, 0.2679, 0.5357], ["O", 0.0858, 0.1352, 0.7611], ["O", 0.7456, 0.84, 0.6453], ["O", 0.8129, 0.4662, 0.7095], ["O", 0.1678, 0.2941, 0.3528], ["Mg", 0.252, 0.2214, 0.3005], ["O", 0.0836, 0.0804, 0.4239], ["O", 0.9629, 0.7755, 0.2452], ["Mg", 0.2256, 0.9671, 0.4964], ["Hf", 0.7478, 0.1497, 0.4121], ["Hf", 0.418, 0.6906, 0.3691], ["Mg", 0.6144, 0.4118, 0.333], ["Mg", 0.1664, 0.0894, 0.6135], ["Mg", 0.1078, 0.4435, 0.3705], ["Mg", 0.3724, 0.1266, 0.3749], ["O", 0.8709, 0.417, 0.6101], ["O", 0.5532, 0.8474, 0.7051], ["Hf", 0.9634, 0.9067, 0.735], ["Hf", 0.8127, 0.3001, 0.6865], ["O", 0.3643, 0.5483, 0.7333], ["Mg", 0.175, 0.5365, 0.7116], ["Mg", 0.5616, 0.6132, 0.2911], ["Hf", 0.5733, 0.0757, 0.5599], ["O", 0.199, 0.0313, 0.3248], ["O", 0.421, 0.2946, 0.3369], ["O", 0.3266, 0.2405, 0.6527], ["Hf", 0.8949, 0.7325, 0.5297], ["O", 0.0198, 0.7525, 0.5936], ["O", 0.5417, 0.3731, 0.5367], ["O", 0.4365, 0.0799, 0.5114], ["O", 0.0259, 0.8457, 0.4731], ["Hf", 0.3295, 0.3776, 0.4128], ["O", 0.3314, 0.3364, 0.8221], ["Mg", 0.9355, 0.608, 0.6516], ["Hf", 0.2483, 0.1406, 0.8065], ["O", 0.2663, 0.9604, 0.4183], ["Hf", 0.4974, 0.077, 0.7895], ["Hf", 0.0801, 0.911, 0.3904], ["O", 0.4687, 0.5114, 0.4689], ["O", 0.2671, 0.5278, 0.4218], ["Mg", 0.9563, 0.0726, 0.832], ["O", 0.3941, 0.9742, 0.7244], ["O", 0.6961, 0.0024, 0.585], ["O", 0.0515, 0.5482, 0.4259], ["O", 0.6155, 0.7932, 0.4147], ["O", 0.5923, 0.2039, 0.6337], ["O", 0.8206, 0.9312, 0.7714], ["Hf", 0.5494, 0.5658, 0.5433], ["O", 0.7645, 0.049, 0.3481], ["Hf", 0.8293, 0.5754, 0.7795], ["O", 0.8715, 0.7098, 0.7076], ["Mg", 0.8475, 0.6483, 0.3012], ["O", 0.1222, 0.5216, 0.5396], ["O", 0.1033, 0.0485, 0.8624], ["O", 0.9532, 0.5327, 0.8186], ["Mg", 0.6949, 0.6509, 0.6639], ["Hf", 0.3718, 0.4389, 0.6585], ["Hf", 0.9762, 0.1253, 0.3689], ["O", 0.6218, 0.0141, 0.4807], ["O", 0.5498, 0.6692, 0.8131], ["O", 0.1335, 0.4512, 0.8469], ["O", 0.1113, 0.1425, 0.2457], ["Hf", 0.2126, 0.6397, 0.4719], ["O", 0.3632, 0.0644, 0.8431], ["O", 0.8878, 0.7576, 0.8169], ["Mg", 0.7228, 0.0252, 0.7486], ["O", 0.8782, 0.5622, 0.4997], ["O", 0.2337, 0.8001, 0.5207], ["O", 0.6521, 0.4842, 0.8135], ["O", 0.0582, 0.1783, 0.5896], ["O", 0.7161, 0.6767, 0.3406], ["Hf", 0.4888, 0.4789, 0.7832], ["Mg", 0.0515, 0.2394, 0.7036], ["O", 0.1808, 0.4025, 0.6576], ["O", 0.1876, 0.0912, 0.5343], ["O", 0.394, 0.2492, 0.4442], ["O", 0.1987, 0.3087, 0.4839], ["Hf", 0.0348, 0.1284, 0.5008], ["O", 0.9483, 0.2526, 0.5192], ["O", 0.5456, 0.7521, 0.5394], ["H", 0.622, 0.4631, 0.2235], ["H", 0.9827, 0.7441, 0.2116], ["H", 0.2297, 0.6332, 0.2871], ["H", 0.0824, 0.175, 0.2151], ["H", 0.7943, 0.1267, 0.8525], ["H", 0.8107, 0.9428, 0.9203], ["H", 0.2619, 0.8717, 0.8763], ["H", 0.1988, 0.4213, 0.8478]]}, "structure_after_r2scan": {"lattice_angstrom": [[11.424, 0.0, 0.0], [-5.712, 9.894, 0.0], [0.0, 0.0, 24.181]], "sites_fractional": [["W", 0.1495, 0.6039, 0.057], ["Se", 0.8155, 0.27, 0.9874], ["Se", 0.8151, 0.2704, 0.1261], ["W", 0.3159, 0.9366, 0.0568], ["Se", 0.9828, 0.6036, 0.9877], ["Se", 0.982, 0.6028, 0.1258], ["W", 0.1504, 0.1053, 0.0571], ["Se", 0.816, 0.7685, 0.9877], ["Se", 0.8142, 0.7699, 0.1253], ["W", 0.3159, 0.4363, 0.0569], ["Se", 0.9851, 0.1068, 0.9886], ["Se", 0.9804, 0.1029, 0.1249], ["W", 0.4823, 0.7698, 0.0577], ["Se", 0.1496, 0.4372, 0.988], ["Se", 0.1495, 0.4371, 0.1263], ["W", 0.4813, 0.2691, 0.0559], ["Se", 0.1493, 0.9386, 0.9883], ["Se", 0.1499, 0.9382, 0.1259], ["W", 0.6483, 0.6029, 0.0563], ["Se", 0.3152, 0.2702, 0.9868], ["Se", 0.3174, 0.2708, 0.126], ["W", 0.8144, 0.9365, 0.0562], ["Se", 0.4815, 0.6036, 0.9876], ["Se", 0.4828, 0.6025, 0.1263], ["W", 0.6487, 0.1037, 0.057], ["Se", 0.3171, 0.7698, 0.9882], ["Se", 0.3155, 0.7702, 0.1264], ["W", 0.8155, 0.4365, 0.0564], ["Se", 0.4822, 0.1025, 0.9871], ["Se", 0.482, 0.1037, 0.1258], ["W", 0.9827, 0.7704, 0.057], ["Se", 0.6487, 0.4362, 0.987], ["Se", 0.6478, 0.4355, 0.1247], ["W", 0.9821, 0.2716, 0.057], ["Se", 0.646, 0.9361, 0.9882], ["Se", 0.6496, 0.9375, 0.1263], ["O", 0.9819, 0.7352, 0.3681], ["O", 0.1732, 0.7974, 0.8789], ["O", 0.8102, 0.9532, 0.8831], ["O", 0.3607, 0.4324, 0.5757], ["O", 0.6773, 0.1928, 0.7452], ["O", 0.8611, 0.0469, 0.4432], ["O", 0.6643, 0.4699, 0.415], ["Mg", 0.4457, 0.9812, 0.4455], ["Hf", 0.5648, 0.8304, 0.6241], ["O", 0.4526, 0.5353, 0.3617], ["Hf", 0.7005, 0.8844, 0.4869], ["O", 0.8573, 0.1838, 0.8253], ["Mg", 0.069, 0.8761, 0.8509], ["Mg", 0.6253, 0.6222, 0.4156], ["Hf", 0.8758, 0.5522, 0.4059], ["Mg", 0.1449, 0.6357, 0.8426], ["O", 0.9526, 0.291, 0.3881], ["O", 0.8782, 0.9462, 0.5405], ["O", 0.7299, 0.5995, 0.5931], ["O", 0.1363, 0.9333, 0.7682], ["Hf", 0.5911, 0.3056, 0.4651], ["O", 0.2578, 0.7075, 0.7754], ["Hf", 0.8767, 0.0359, 0.6173], ["O", 0.1507, 0.6945, 0.6716], ["O", 0.5498, 0.9458, 0.8085], ["O", 0.4339, 0.9029, 0.6044], ["Mg", 0.0564, 0.9742, 0.2697], ["O", 0.7995, 0.355, 0.4442], ["Mg", 0.2168, 0.8329, 0.7351], ["O", 0.2394, 0.6135, 0.3225], ["O", 0.7232, 0.7076, 0.4904], ["O", 0.5521, 0.4948, 0.7069], ["Hf", 0.4543, 0.7585, 0.7718], ["Hf", 0.4207, 0.1471, 0.6777], ["O", 0.8558, 0.1479, 0.6808], ["Mg", 0.9593, 0.3754, 0.8101], ["O", 0.3718, 0.7949, 0.4276], ["O", 0.016, 0.0146, 0.6641], ["O", 0.5693, 0.1563, 0.4059], ["Mg", 0.7274, 0.8722, 0.3432], ["Mg", 0.3453, 0.2842, 0.5223], ["O", 0.6578, 0.5325, 0.2589], ["O", 0.43, 0.2184, 0.7541], ["O", 0.9924, 0.383, 0.7301], ["O", 0.5406, 0.7732, 0.3051], ["O", 0.8264, 0.4839, 0.3307], ["Mg", 0.1688, 0.3899, 0.5686], ["Hf", 0.9107, 0.4067, 0.5225], ["Mg", 0.6821, 0.4015, 0.5897], ["O", 0.9388, 0.9595, 0.3329], ["Hf", 0.2211, 0.82, 0.6044], ["O", 0.2611, 0.9968, 0.6351], ["Mg", 0.7426, 0.8058, 0.8324], ["O", 0.5162, 0.6342, 0.6297], ["O", 0.698, 0.2772, 0.5345], ["O", 0.0893, 0.1479, 0.7631], ["O", 0.7487, 0.8515, 0.6471], ["O", 0.8168, 0.4777, 0.7099], ["O", 0.1785, 0.3054, 0.3506], ["Mg", 0.2689, 0.2357, 0.2984], ["O", 0.096, 0.1005, 0.4235], ["O", 0.9694, 0.7915, 0.2437], ["Mg", 0.2296, 0.9781, 0.4968], ["Hf", 0.7633, 0.1642, 0.4189], ["Hf", 0.4208, 0.6975, 0.3701], ["Mg", 0.6308, 0.4129, 0.3287], ["Mg", 0.1702, 0.1054, 0.6143], ["Mg", 0.1087, 0.4603, 0.3694], ["Mg", 0.3843, 0.1369, 0.3713], ["O", 0.8727, 0.4242, 0.6095], ["O", 0.5541, 0.8565, 0.7067], ["Hf", 0.966, 0.9194, 0.7355], ["Hf", 0.8138, 0.3105, 0.6863], ["O", 0.3663, 0.5582, 0.7355], ["Mg", 0.1769, 0.5473, 0.7125], ["Mg", 0.5688, 0.6193, 0.295], ["Hf", 0.575, 0.0864, 0.5604], ["O", 0.204, 0.0431, 0.3247], ["O", 0.4461, 0.2872, 0.3209], ["O", 0.3298, 0.2524, 0.6553], ["Hf", 0.8989, 0.7442, 0.5302], ["O", 0.0215, 0.7657, 0.5949], ["O", 0.5471, 0.3854, 0.5346], ["O", 0.4381, 0.0903, 0.5116], ["O", 0.0285, 0.8599, 0.4733], ["Hf", 0.3203, 0.3879, 0.4177], ["O", 0.3341, 0.3492, 0.8248], ["Mg", 0.937, 0.6184, 0.6516], ["Hf", 0.2511, 0.1533, 0.8088], ["O", 0.2735, 0.9738, 0.4182], ["Hf", 0.4991, 0.0887, 0.7917], ["Hf", 0.0889, 0.9267, 0.3905], ["O", 0.4669, 0.523, 0.4709], ["O", 0.2646, 0.5372, 0.4221], ["Mg", 0.9577, 0.084, 0.8328], ["O", 0.397, 0.9858, 0.726], ["O", 0.6981, 0.0182, 0.5899], ["O", 0.0543, 0.5642, 0.4255], ["O", 0.6126, 0.7977, 0.4155], ["O", 0.594, 0.2154, 0.6341], ["O", 0.8228, 0.9434, 0.772], ["Hf", 0.5527, 0.5769, 0.5447], ["O", 0.7709, 0.0664, 0.3514], ["Hf", 0.8312, 0.5871, 0.7796], ["O", 0.8748, 0.7224, 0.7081], ["Mg", 0.8535, 0.665, 0.3005], ["O", 0.1214, 0.5221, 0.5374], ["O", 0.1044, 0.0585, 0.8641], ["O", 0.9551, 0.5447, 0.8184], ["Mg", 0.6974, 0.6626, 0.665], ["Hf", 0.3767, 0.4511, 0.6607], ["Hf", 0.985, 0.138, 0.3679], ["O", 0.6274, 0.0219, 0.4839], ["O", 0.5533, 0.6815, 0.8146], ["O", 0.1335, 0.4613, 0.8484], ["O", 0.1291, 0.1569, 0.2421], ["Hf", 0.2127, 0.6515, 0.4722], ["O", 0.3623, 0.0727, 0.845], ["O", 0.891, 0.7694, 0.817], ["Mg", 0.7224, 0.0353, 0.7487], ["O", 0.8826, 0.5739, 0.5009], ["O", 0.2312, 0.8079, 0.5221], ["O", 0.6554, 0.4966, 0.8152], ["O", 0.0544, 0.1923, 0.5875], ["O", 0.7244, 0.6923, 0.3437], ["Hf", 0.4916, 0.4909, 0.7854], ["Mg", 0.0538, 0.2508, 0.705], ["O", 0.1855, 0.4145, 0.6581], ["O", 0.1894, 0.1015, 0.535], ["O", 0.3985, 0.2648, 0.44], ["O", 0.199, 0.3204, 0.4884], ["Hf", 0.0324, 0.1341, 0.5003], ["O", 0.9273, 0.2461, 0.5091], ["O", 0.5525, 0.7643, 0.5412], ["H", 0.6405, 0.4842, 0.2246], ["H", 0.9944, 0.7604, 0.2115], ["H", 0.2357, 0.6473, 0.2867], ["H", 0.0944, 0.1964, 0.2168], ["H", 0.7931, 0.1382, 0.8546], ["H", 0.8378, 0.946, 0.9197], ["H", 0.262, 0.8783, 0.8788], ["H", 0.1989, 0.4314, 0.8487]]}, "definitions": "The barrier for holes is the channel's valence edge less the insulator's, and that for electrons is the insulator's conduction edge less the channel's. By our own rule, the glass's valence edge passes over one filled level for every 20 anions, which in oxides usually puts it 0.2 to 0.7 eV under the highest, and with nitrogen can put it further. Its conduction edge passes over up to as many empty levels that are spread over fewer than ten atoms.", "run_times": ["r²SCAN and HSE06 on the channel in our DFT code, 2 runs (3 to 12 atoms): 24 to 45 s each on 16 vCPUs (AMD EPYC, Intel Xeon).", "melt, quench and vibrations of the glass with PET-MAD, 6 runs (110 atoms): 1,648 to 2,528 s each on 4 vCPUs (AMD EPYC).", "r²SCAN relaxation of the glass in our DFT code, 6 runs (110 atoms): 123 to 495 s each on 16 vCPUs (AMD EPYC, Intel Xeon).", "levels of the glass in our DFT code, once with HSE06 and twice with dielectric-dependent PBE0, 6 runs (110 atoms): 381 to 506 s each on 16 vCPUs (AMD EPYC).", "melt and quench of the film with PET-MAD, 16 runs (142 atoms): 811 to 3,202 s each on 4 vCPUs (AMD EPYC, Intel Xeon).", "relaxation of the sheet on the film with PET-MAD and D3, 16 runs (178 atoms): 383 to 1,352 s each on 4 vCPUs (AMD EPYC).", "r²SCAN+rVV10 relaxation of the stack in our DFT code, 16 runs (178 atoms): 99 to 812 s each on 16 vCPUs (AMD EPYC, Intel Xeon)."]}